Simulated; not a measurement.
{"series": "the O 1s line of a film, from that of the orthorhombic Hf₀.₅Zr₀.₅O₂ beside it, by the film", "what_changes": "the film or its model, and with it the interfaces' bonds and dipoles", "about": "These values are gathered from the members' own records, and the series may have further members that aren't given here. A pair of members is compared in the methods that have both. The methods disagree on it if two put it in opposite orders, each by more than any stated margin, and it's otherwise too close to tell if one is within that margin. Signs are counted likewise. A percentage is null where the mean size is within the margin. Agreement between methods doesn't show that they're right.", "quantities": [{"quantity": "the shift between their mean lines, in eV", "methods_and_checks": ["XPS binding energies by ΔSCF in VASP 6.6.1, with plane waves to 420 eV and PAW potentials, in the screened hybrid HSE06, the meta-GGA r²SCAN and the GGA PBEsol, each self-consistent. A binding energy is the total energy with one core electron taken from one atom, less the ground state's, with the atoms held. The valence electrons relax about the hole. The hole is spherical and has no spin, and the other core electrons are frozen, so there are no multiplets, spin–orbit splittings, satellites or widths. The structures were relaxed beforehand in our DFT code's HSE06. The runs have the one k-point (¼, ¼, ¼). The electron leaves the cell, and the hole's periodic images are removed by this study's own solution of Komsa and Pasquarello's model, with the layers' calculated optical permittivities. That leaves a lone hole at its nearest interface, with the thick layer on each side going on for ever, and with any layer of under 8.5 Å between them as it is. No layer has free carriers. Each binding energy is calculated as a difference from the same line in a gas, and put on an absolute scale by the measured O 1s at 539.9 eV in H₂O (as given in Huang, J. Chem. Theory Comput., 20, 7990, 2024). A shift uses no measured value. The valence edge of orthorhombic Hf₀.₅Zr₀.₅O₂ is its bulk's, at the layer's middle in the clean stack, in each functional's own bands, and a crystal's includes spin–orbit coupling. Its distance from this cell's last filled level is our DFT code's, with r²SCAN's for PBEsol. A measurement from the Fermi level is higher by that level's height over the edge. Against measurements, this study's HSE06 values (r²SCAN's at metals) were off on average by 0.32 eV (28.4%) in 55 shifts of atoms at interfaces or defects (with the right sign in 50 of the 51 of 0.3 eV or more), 0.33 eV (12.1%) in 16 shifts between layers (with the right sign in 16 of the 16 of 0.3 eV or more) and 0.42 eV (42% of a typical shift of 1 eV) in 38 lines counted from another element's or from a metal's Fermi level. Our marks are 25% with nine right signs in ten for each of the first two groups, and 0.5 eV for the third. By those, the first misses. Without GeO₂'s values, whose miss led us to change Ge's PAW file, the first group was 0.29 eV (26.6%) off, and the first misses. 49 more measured values have no calculated one. A measured peak's assignment to a bonding is itself often inferred, and some were measured on another shell, as Ga's and Ge's 3d. Of the shifts in the first two groups, O's 12 were 0.50 eV (32.1%) off. As a test of the frozen core, HSE06's shifts between gas molecules were set against all-electron ΔSCF in PySCF: O 1s was, on average over 15 shifts, 0.02 eV (1%) off. Each value is a layer's mean, in one small model, and atoms of one bonding differ by a few tenths of an eV in a glass. The core is frozen but for the hole."], "members": [{"member": "amorphous Al₂O₃, in a stack of orthorhombic Hf₀.₅Zr₀.₅O₂(100) on amorphous Al₂O₃", "HSE06": 0.87, "r²SCAN": 0.95, "PBEsol": 0.88}, {"member": "amorphous SiO₂, in a stack of orthorhombic Hf₀.₅Zr₀.₅O₂(100) on amorphous SiO₂", "HSE06": 1.84, "r²SCAN": 1.93, "PBEsol": 1.84}], "agreement": {"margin": 0.1, "all methods": {"on_each_member's_sign": {"agree": 2, "disagree": 0}, "on_each_pair's_order": {"agree": 1, "disagree": 0}}, "r²SCAN against HSE06": {"on_each_member's_sign": {"agree": 2, "disagree": 0}, "on_each_pair's_order": {"agree": 1, "disagree": 0}, "mean_difference": 0.085, "mean_absolute_difference_as_percent_of_the_mean_size": 6.3, "mean_absolute_difference_in_changes_between_members_as_percent_of_their_mean_size": 1.0}, "PBEsol against HSE06": {"on_each_member's_sign": {"agree": 2, "disagree": 0}, "on_each_pair's_order": {"agree": 1, "disagree": 0}, "mean_difference": 0.005, "mean_absolute_difference_as_percent_of_the_mean_size": 0.4, "mean_absolute_difference_in_changes_between_members_as_percent_of_their_mean_size": 1.0}}}]}